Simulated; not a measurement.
{"formula": "Pt13B2", "space_group": "P-1", "property": "orbital make-up of the electronic states", "method": {"name": "r²SCAN, with Löwdin's projections of the states", "program": "our DFT code", "known_error": "In our tests on 61 crystals, our DFT code and VASP agreed within 0.05 eV on a centre and 1 point on a share nine times in ten, but another choice of orbitals often changes a share by 10 to 60% of itself, and typically moves a centre by 0.1 eV, or by 0.3 for an early metal's d and 0.7 for a metal's p."}, "notes": ["Our DFT code projects the states on free atoms' orbitals, made orthogonal by Löwdin's method, and our own script averages over energy, so counts and shares are approximate.", "A shell's centre is the mean energy of the middle 80% of its filled states, over all its element's atoms, and its marks are the means around their 10% and 90% points. Its count includes its share of the bonds, so a formally empty shell has one too.", "Energies are from the Fermi level, and states are counted down to −12 eV, or −17 for B 2p. A shell may have gaps between its marks, so its centre is a mean and needn't be a level. Weight in a distant band can pull a mark far out, and the centre too.", "Densities of states are of both spins, and are converged to about 5%, except beside narrow peaks and in dips. Those at the Fermi level are averaged over about 0.1 eV, so beside a steep edge they take in its tail.", "The rest of the states lies in shells that aren't named, such as most elements' outer s, or in no orbital, as between the atoms. Most metals' empty p shells aren't projected on, so their neighbours' counts and shares take in part of that weight.", "These states are calculated without spin–orbit coupling, which would split Pt 5d."], "structure": {"cell": {"a": 5.322, "b": 6.13, "c": 7.285, "alpha": 98.58, "beta": 94.05, "gamma": 102.51}, "sites": [["Pt", "1a", 0, 0, 0], ["Pt", "2i", 0.0785, 0.387, 0.8464], ["Pt", "2i", 0.1582, 0.7664, 0.6915], ["Pt", "2i", 0.2313, 0.1557, 0.5479], ["Pt", "2i", 0.3063, 0.5478, 0.3854], ["Pt", "2i", 0.3868, 0.9184, 0.2307], ["Pt", "2i", 0.4695, 0.3115, 0.072], ["B", "2i", 0.2182, 0.2006, 0.2669]], "relaxed_in": "r²SCAN", "starting_structure": "a calculated one from the Alexandria database"}, "values": {"filled_shells": {"Pt 5d": {"electrons_per_atom": 8.9, "centre_eV": -3.4, "lower_mark_eV": -6.1, "upper_mark_eV": -1.0}, "B 2p": {"electrons_per_atom": 2.4, "centre_eV": -5.83, "lower_mark_eV": -7.8, "upper_mark_eV": -2.0}}, "states_at_the_fermi_level_per_eV_per_atom": 0.57, "mean_states_per_eV_per_atom_in_ranges_from_the_fermi_level": {"−1.5 to 0 eV": 1.04, "−0.3 to 0 eV": 0.58, "0 to 0.3 eV": 0.57, "0 to 1.5 eV": 0.44}, "shares_at_the_fermi_level_percent": {"Pt 5d": 82, "B 2p": 3, "the rest": 14}, "states_at_the_fermi_level_per_eV_per_atom_of_its_element": {"Pt 5d": 0.55, "B 2p": 0.14}}, "ground_state": {"method": "r²SCAN", "program": "our DFT code", "energy_above_hull_meV_per_atom": 24, "magnetic_order": "none"}, "notes_on_the_results": {"notes": ["Within 1.5 eV of the Fermi level the density of states, per eV and atom and averaged over about 0.1 eV, is highest (1.46) at the lower end of that range. Within 1.5 eV of the Fermi level it is lowest (0.27) at +1.40 eV."]}, "run_times": {"this_property": ["Our DFT code, r²SCAN single point with density of states (15 atoms, 210 k-points, 1,287-point k-mesh for the density of states): 1.7 min on 16 vCPUs (AMD EPYC)."]}}